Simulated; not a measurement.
{"formula": "CoAl4B2O10", "space_group": "P2_1/c", "property": "phonon spectrum", "method": {"name": "harmonic phonons by finite displacements in r²SCAN+U", "program": "The DFT code for the forces and phonopy 4.13 for the interpolation, with our own scripts for the force constants and sums", "known_error": "In our tests of r²SCAN on magnetic insulators, mostly with a U, the highest optical frequency at Γ, without any longitudinal shift, was typically 1% from the measured one and at worst 35% (17 crystals), and the entropy, which lacks the spins' part, up to 22% too low (4)."}, "notes": ["The force constants are from frozen waves at 8 distinct wavevectors, on a superlattice that is at least 8 Å across.", "The LO–TO splitting is from Born charges and ε∞ found by perturbation theory with PBEsol+U, on the crystal as relaxed in PBEsol+U, with a U of 3.32 eV on Co, so the longitudinal modes and the highest frequency are less sure than the rest.", "The optical frequencies at Γ are without the shift of the longitudinal modes.", "On a superlattice under 10 Å across the displacements may be off by 5% or more, since it has few of the long waves on which they rest.", "The sums over the modes are given whether or not the crystal survives to each temperature, and leave out anharmonicity, thermal expansion and the spins' part.", "An instability between the calculated wavevectors could be missed, as could a weak one to a uniform strain.", "The Debye temperature is that of a Debye spectrum with the same mean frequency, and can lie far from the usual one, which rests on the sound waves.", "The dispersion's lines are in the reciprocal axes of the conventional cell, and run from Γ up to the wave that doubles the primitive cell. A point with * is interpolated, which is least sure for the lowest branches, and can make a real mode imaginary. At ζ = 0 the longitudinal modes have their shift for that direction. On a superlattice under 10 Å across, a low mode with * can be off by half or more, as one was in our test of HfVGe. Only the lowest and the highest modes are listed, and … stands for the rest.", "Wavevectors q are in the reciprocal axes of the conventional cell.", "The remaining notes are on the crystal's structure and ground state.", "The measured crystal that matches it was made under high pressure, and may be only metastable at normal pressure.", "In our tests on oxides, the gap in r²SCAN with a U missed measured ones by 0.5 eV on average, and was about as often too wide as too narrow.", "r²SCAN+U can choose the wrong magnetic order, or give one to a crystal that really has none."], "caution": "The crystal's structure or ground state is in some doubt; see the notes after the results.", "structure": {"cell": {"a": 7.196, "b": 4.361, "c": 9.524, "beta": 108.32}, "sites": [["Co", "2a", 0, 0, 0], ["Al", "4e", 0.2036, 0.0206, 0.3319], ["Al", "4e", 0.425, 0.0048, 0.1087], ["B", "4e", 0.2093, 0.5706, 0.1492], ["O", "4e", 0.0412, 0.7078, 0.1852], ["O", "4e", 0.2127, 0.6985, 0.0046], ["O", "4e", 0.2192, 0.241, 0.156], ["O", "4e", 0.3799, 0.7424, 0.2575], ["O", "4e", 0.3869, 0.215, 0.9386]], "relaxed_in": "r²SCAN+U (U = 2.3 eV on Co)", "starting_structure": "a measured one from the Crystallography Open Database"}, "values": {"has_imaginary_modes": false, "highest_frequency_cm-1": 1180, "optical_frequencies_at_gamma_cm-1": [150, 176, 188, 206, 209, 210, 222, 243, 253, 264, 267, 282, 288, 295, 299, 317, 321, 322, 328, 330, 338, 340, 348, 352, 361, 368, 369, 380, 382, 385, 386, 403, 407, 410, 417, 423, 425, 438, 443, 449, 452, 469, 472, 472, 478, 484, 487, 488, 493, 495, 512, 518, 521, 532, 535, 555, 558, 574, 577, 579, 582, 591, 599, 630, 633, 634, 650, 654, 659, 665, 670, 691, 704, 706, 719, 736, 763, 782, 782, 792, 798, 816, 826, 831, 845, 851, 870, 873, 898, 900, 932, 956, 974, 981, 1025, 1040, 1043, 1050, 1070], "highest_longitudinal_frequency_at_gamma_cm-1": 1174, "frequencies_at_zone_boundary_cm-1": {"q = (0, 0, 1/2)": [100, 100, 109, 109, 163, 163, 194, 194, 213, 213, 245, 245, 269, 269, 276, 276, 304, 304, 308, 308, 329, 329, 336, 336, 351, 351, 354, 354, 368, 368, 379, 379, 387, 387, 410, 410, 414, 414, 428, 428, 433, 433, 462, 462, 470, 470, 476, 476, 487, 487, 511, 511, 515, 515, 526, 526, 544, 544, 551, 551, 574, 574, 583, 583, 595, 595, 627, 627, 642, 642, 662, 662, 683, 683, 696, 696, 710, 710, 755, 755, 783, 783, 794, 794, 826, 826, 849, 849, 861, 861, 900, 900, 930, 930, 978, 978, 1034, 1034, 1040, 1040, 1061, 1061], "q = (1/2, 0, 0)": [121, 133, 140, 143, 160, 173, 189, 201, 217, 232, 238, 240, 240, 256, 260, 260, 281, 293, 294, 302, 322, 335, 344, 352, 356, 358, 366, 371, 380, 380, 390, 390, 391, 395, 396, 399, 407, 420, 425, 432, 441, 443, 448, 449, 461, 473, 474, 476, 478, 492, 498, 499, 504, 511, 516, 526, 537, 544, 553, 567, 577, 578, 582, 585, 604, 607, 629, 635, 647, 648, 648, 660, 670, 672, 690, 697, 711, 730, 753, 781, 784, 786, 791, 794, 822, 823, 848, 860, 861, 872, 893, 902, 905, 919, 972, 1000, 1004, 1045, 1046, 1047, 1048, 1067], "q = (1/2, 0, 1/2)": [139, 139, 143, 143, 163, 163, 189, 189, 219, 219, 236, 236, 245, 245, 273, 273, 298, 298, 312, 312, 322, 322, 336, 336, 355, 355, 360, 360, 372, 372, 383, 383, 389, 389, 396, 396, 407, 407, 433, 433, 442, 442, 458, 458, 466, 466, 483, 483, 487, 487, 492, 492, 515, 515, 528, 528, 544, 544, 557, 557, 572, 572, 585, 585, 609, 609, 624, 624, 642, 642, 668, 668, 692, 692, 695, 695, 713, 713, 750, 750, 785, 785, 792, 792, 830, 830, 838, 838, 873, 873, 892, 892, 915, 915, 980, 980, 1036, 1036, 1045, 1045, 1060, 1060], "q = (1/2, 1/2, 0)": [146, 146, 189, 189, 228, 228, 242, 242, 252, 252, 260, 260, 263, 263, 279, 279, 297, 297, 309, 309, 311, 311, 321, 321, 336, 336, 352, 352, 364, 364, 374, 374, 384, 384, 392, 392, 399, 399, 408, 408, 418, 418, 434, 434, 464, 464, 469, 469, 491, 491, 496, 496, 504, 504, 534, 534, 543, 543, 569, 569, 592, 592, 604, 604, 629, 629, 636, 636, 645, 645, 650, 650, 672, 672, 697, 697, 701, 701, 716, 716, 740, 740, 760, 760, 823, 823, 849, 849, 858, 858, 890, 890, 922, 922, 944, 944, 967, 967, 1125, 1125, 1159, 1159], "q = (1/2, 1/2, 1/2)": [147, 147, 191, 191, 230, 230, 235, 235, 249, 249, 260, 260, 263, 263, 274, 274, 298, 298, 307, 307, 320, 320, 322, 322, 340, 340, 345, 345, 352, 352, 363, 363, 394, 394, 400, 400, 401, 401, 425, 425, 427, 427, 439, 439, 448, 448, 472, 472, 478, 478, 500, 500, 504, 504, 530, 530, 544, 544, 574, 574, 581, 581, 611, 611, 630, 630, 641, 641, 643, 643, 654, 654, 666, 666, 692, 692, 701, 701, 713, 713, 744, 744, 760, 760, 831, 831, 841, 841, 857, 857, 906, 906, 920, 920, 942, 942, 959, 959, 1122, 1122, 1162, 1162], "q = (0, 1/2, 1/2)": [154, 154, 182, 182, 223, 223, 234, 234, 240, 240, 262, 262, 277, 277, 282, 282, 298, 298, 301, 301, 323, 323, 329, 329, 330, 330, 351, 351, 361, 361, 372, 372, 385, 385, 391, 391, 395, 395, 417, 417, 430, 430, 445, 445, 461, 461, 465, 465, 479, 479, 495, 495, 501, 501, 538, 538, 550, 550, 572, 572, 581, 581, 599, 599, 621, 621, 640, 640, 644, 644, 656, 656, 669, 669, 691, 691, 698, 698, 718, 718, 726, 726, 791, 791, 811, 811, 852, 852, 863, 863, 906, 906, 912, 912, 943, 943, 955, 955, 1122, 1122, 1168, 1168], "q = (0, 1/2, 0)": [155, 155, 182, 182, 209, 209, 230, 230, 241, 241, 266, 266, 272, 272, 283, 283, 297, 297, 310, 310, 322, 322, 329, 329, 337, 337, 351, 351, 355, 355, 377, 377, 383, 383, 392, 392, 399, 399, 415, 415, 430, 430, 446, 446, 458, 458, 464, 464, 487, 487, 495, 495, 498, 498, 530, 530, 554, 554, 566, 566, 580, 580, 615, 615, 626, 626, 628, 628, 637, 637, 661, 661, 664, 664, 696, 696, 702, 702, 713, 713, 728, 728, 788, 788, 826, 826, 845, 845, 861, 861, 882, 882, 925, 925, 942, 942, 963, 963, 1119, 1119, 1172, 1172]}, "dispersion_cm-1": {"(ζ, 0, 0)": {"ζ = 0": [0, 0, 0, 150, 179, 190, 206, 209, 210, 222, 246, 253, 264, 267, 282, 287, 295, "…", 1025, 1040, 1043, 1050, 1072], "ζ = 1/4*": [68, 72, 120, 148, 171, 184, 190, 198, 216, 233, 239, 248, 248, 255, 259, "…", 1037, 1044, 1045, 1049, 1070], "ζ = 1/2": [121, 133, 140, 143, 160, 173, 189, 201, 217, 232, 238, 240, 241, 256, 260, "…", 1045, 1046, 1047, 1048, 1067]}, "(0, ζ, 0)": {"ζ = 0": [0, 0, 0, 150, 176, 188, 206, 209, 210, 224, 243, 253, 265, 267, 282, 288, 295, "…", 1025, 1040, 1050, 1070, 1174], "ζ = 1/4*": [105, 112, 152, 177, 192, 193, 201, 228, 229, 237, 247, 253, 259, 268, 276, "…", 969, 1001, 1087, 1087, 1123, 1179], "ζ = 1/2": [155, 155, 182, 182, 209, 209, 230, 230, 241, 241, 266, 266, 272, 272, 283, 283, 297, 297, 310, 310, 322, 322, 329, 329, 337, 337, 351, 351, 355, 355, "…", 925, 925, 942, 942, 963, 963, 1119, 1119, 1172, 1172]}, "(0, 0, ζ)": {"ζ = 0": [0, 0, 0, 150, 177, 188, 206, 209, 210, 222, 244, 253, 264, 267, 282, 287, 295, "…", 1025, 1040, 1043, 1050, 1070], "ζ = 1/4*": [52, 53, 93, 140, 154, 181, 181, 208, 212, 240, 250, 259, 261, 268, 274, "…", 1030, 1040, 1042, 1054, 1067], "ζ = 1/2": [100, 100, 109, 109, 163, 163, 194, 194, 213, 213, 245, 245, 269, 269, 276, 276, 304, 304, 308, 308, 329, 329, 336, 336, 351, 351, 354, 354, 369, 369, "…", 930, 930, 978, 978, 1034, 1034, 1041, 1041, 1061, 1061]}}, "density_of_states": {"bin_width_cm-1": 100, "percent_of_modes": [0, 5, 11, 18, 16, 12, 13, 8, 7, 6, 2, 2]}, "mean_frequency_cm-1": 541, "mean_frequency_by_element_cm-1": {"Co": 241, "Al": 423, "B": 837, "O": 558}, "debye_temperature_of_the_mean_frequency_K": 1037, "widest_gap_cm-1": 8, "branch_groups": [{"branches": 84, "range_cm-1": [0, 803], "kinetic_energy_percent": {"O": 61, "Al": 28}}, {"branches": 18, "range_cm-1": [811, 1180], "kinetic_energy_percent": {"O": 48, "B": 47}}], "zero_point_energy_meV_per_atom": 100.5, "vibrational_free_energy_meV_per_atom": {"50 K": 101, "100 K": 100, "200 K": 97, "298 K": 89, "600 K": 35, "1000 K": -88}, "vibrational_entropy_J_per_K_mol_atoms": {"50 K": 0.1, "100 K": 1.2, "200 K": 5.5, "298 K": 10.4, "600 K": 23.3, "1000 K": 34.9}, "isochoric_heat_capacity_J_per_K_mol_atoms": {"50 K": 0.5, "100 K": 3.1, "200 K": 9.9, "298 K": 14.9, "600 K": 21.3, "1000 K": 23.5}, "isochoric_specific_heat_at_298_K_J_per_g_K": 0.726, "mean_on_site_force_constant_N_per_m": {"Co": 254, "Al": 329, "B": 492, "O": 336}, "rms_displacement_along_one_axis_at_298_K_Å": {"Co": 0.061, "Al": 0.055, "B": 0.057, "O": 0.059}, "rms_displacement_along_one_axis_at_0_K_Å": {"Co": 0.038, "Al": 0.042, "B": 0.048, "O": 0.048}, "rms_displacement_by_axis_at_298_K_Å": {"Co": {"a": 0.065, "b": 0.057, "c": 0.065}, "Al": {"a": 0.055, "b": 0.057, "c": 0.053}, "B": {"a": 0.059, "b": 0.052, "c": 0.059}, "O": {"a": 0.061, "b": 0.058, "c": 0.059}}}, "ground_state": {"method": "r²SCAN+U", "program": "dft", "energy_above_hull_meV_per_atom": 14, "magnetic_order": "ferromagnetic", "kind_of_order_is_decided_in_this_method": false}, "notes_on_the_results": {"notes": ["The zone's boundary is listed only where a wave doubles the cell. The softest mode there has 40% of its kinetic energy on O, 34% on Al and 21% on Co.", "The forces are those of its calculated ferromagnetic order at 0 K.", "The remaining notes are on the crystal's structure and ground state.", "The magnetic order is undecided, since the lowest states are too close to rank with confidence.", "The gap depends on the order: in r²SCAN+U and on the same k-points, another state, with opposed spins and no net moment, has a gap that is 0.09 eV wider."]}, "run_times": {"this_property": ["r²SCAN+U single point, 242 runs (spin-polarised): from 22 s (34 atoms, 64 k-points) to 6.1 min (68 atoms, 32 k-points) on 16 vCPUs, summing to 7.1 h.", "PBEsol+U single point, 2 runs (34 atoms, 36 k-points, spin-polarised): 24 to 32 s each on 4 vCPUs (AMD EPYC).", "PBEsol+U single point (34 atoms, 140 k-points, spin-polarised): 17 s on 16 vCPUs (AMD EPYC).", "PBEsol+U search for the lowest filling of the orbitals (34 atoms, 12 k-points, spin-polarised, light settings): 3.8 min on 4 vCPUs (AMD EPYC).", "PBEsol+U relaxation (34 atoms, 36 k-points, spin-polarised, 5 steps): 13 s on 16 vCPUs (AMD EPYC).", "PBEsol+U single point with band energies, 3 runs (34 atoms, 140 k-points, spin-polarised): from 26 s (bands at 17 k-points) to 33 s (bands at 86 k-points) on 16 vCPUs (AMD EPYC), summing to 91 s.", "PBEsol+U DFPT permittivity and Born charges with their ground state (34 atoms, 36 k-points, 144-point k-mesh for the field's response in a reduced basis, spin-polarised): 4.6 min on 16 vCPUs (AMD EPYC).", "phonopy, phonon spectrum and thermal properties from given force constants (34 atoms): 32 s on 4 vCPUs (Intel Xeon).", "phonopy, phonon density of states from given force constants (34 atoms): 10 s on 4 vCPUs (Intel Xeon).", "phonopy, phonon dispersion from given force constants (34 atoms): 2 s on 4 vCPUs (Intel Xeon).", "Together these used 116 vCPU-hours."]}}